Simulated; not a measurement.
{"formula": "In4IBrCl2", "space_group": "P2/m", "property": "electric field gradients and quadrupole couplings", "method": {"name": "r²SCAN+rVV10", "program": "dft", "known_error": "In our tests on 74 crystals, 83 quadrupole couplings of various elements lay typically 10% from the measured ones, and within 25% four times in five, though small ones can be far off."}, "notes": ["The gradients are for atoms at rest. Vzz is the tensor's principal value of largest size. A coupling is the size of eQVzz/h, for the isotope's tabulated quadrupole moment Q (Stone, IAEA, INDC(NDS)-0833, 2021). A site's number counts its element's sites in the structure's order.", "Spin–orbit coupling is left out, which can move the gradients at and beside In and I. In our tests it moved some heavy elements' by next to nothing, and Bi's in Bi₂Se₃ by over half."], "caution": "Some of these results are doubtful; see the notes after them.", "values": {"sites": {"In1": {"Vzz_1e21_V_per_m2": 4.17, "asymmetry": 0.8, "isotope": "115In", "quadrupole_coupling_size_MHz": 77.8, "highest_NQR_line_MHz": 12.3}, "In2": {"Vzz_1e21_V_per_m2": 2.09, "asymmetry": 0.74, "isotope": "115In", "quadrupole_coupling_size_MHz": 39.1, "highest_NQR_line_MHz": 6.22}, "I": {"Vzz_1e21_V_per_m2": 11.2, "asymmetry": 0.89, "isotope": "127I", "quadrupole_coupling_size_MHz": 186, "highest_NQR_line_MHz": 50.1}, "Br": {"Vzz_1e21_V_per_m2": -8.07, "asymmetry": 0.71, "isotope": "79Br", "quadrupole_coupling_size_MHz": 60.3, "highest_NQR_line_MHz": 32.5}, "Cl1": {"Vzz_1e21_V_per_m2": 5.88, "asymmetry": 0.13, "Vzz_axis": "towards a neighbouring In", "isotope": "35Cl", "quadrupole_coupling_size_MHz": 11.6, "highest_NQR_line_MHz": 5.83}, "Cl2": {"Vzz_1e21_V_per_m2": 5.47, "asymmetry": 0.26, "Vzz_axis": "towards a neighbouring In", "isotope": "35Cl", "quadrupole_coupling_size_MHz": 10.8, "highest_NQR_line_MHz": 5.46}}}, "structure": {"cell": {"a": 5.6, "b": 5.692, "c": 9.575, "beta": 125.44}, "sites": [["In", "2m", 0.1498, 0, 0.7221], ["In", "2n", 0.3312, 0.5, 0.2433], ["I", "1a", 0, 0, 0], ["Br", "1f", 0, 0.5, 0.5], ["Cl", "1e", 0.5, 0.5, 0], ["Cl", "1g", 0.5, 0, 0.5]], "relaxed_in": "r²SCAN+rVV10", "starting_structure": "a calculated one from the Alexandria database"}, "ground_state": {"method": "r²SCAN+rVV10", "program": "dft", "energy_above_hull_meV_per_atom": 74, "magnetic_order": "none"}, "notes_on_the_results": {"notes": ["By Löwdin's projections, Cl1's p orbital along the axis of Vzz holds 1.74 electrons, and the two across it 1.87 each on average; Cl2's p orbital along the axis of Vzz holds 1.74 electrons, and the two across it 1.86 each on average. These counts move charge from anions to cations, so they compare only between sites with like neighbours, and to about 0.03 electron. In our tests an imbalance of under 0.2 electron followed the gradient poorly.", "Where the asymmetry is near 1, Vzz's sign and axis say little.", "The remaining notes are on the crystal's structure and ground state.", "The crystal's relaxation moved far from the starting structure.", "At its size, the gap in r²SCAN+rVV10 is typically 20 to 40% too narrow, by our tests, and can be under half the real one."]}, "run_times": {"this_property": ["r²SCAN+rVV10 single point with electric field gradients (8 atoms, 150 k-points): 32 s on 4 vCPUs (Intel Xeon).", "r²SCAN+rVV10 single point (8 atoms, 150 k-points): 38 s on 4 vCPUs (Intel Xeon).", "Together these used 4.7 vCPU-minutes."]}}